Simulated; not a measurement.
{"formula": "AcBiV2O8", "space_group": "I-4m2", "property": "refractive index and optical absorption", "method": {"name": "r²SCAN by independent particles, moved to HSE06's gap, without excitons, local fields, phonons or spin–orbit coupling", "program": "dft", "known_error": "In our tests on 54 crystals with direct gaps over 1.2 eV, it missed the refractive index measured below the gap by 3% on average, while Abbe numbers were about a quarter too high, and absorption near the edge was often only half the measured."}, "notes": ["If p, d or f levels of Bi form a band edge, spin–orbit coupling mixes them, which can brighten a weak or forbidden transition, though not one that parity forbids.", "The onsets share the error of HSE06's gap. In our tests on 35 oxides of early transition metals to which it gave over 4 eV, HSE06's gap was always wider than the measured one, mostly an edge of absorption, by 1.0 eV on average.", "Coordinates of k are in the reciprocal axes of the conventional cell.", "The remaining notes are on the crystal's structure and ground state.", "With spin–orbit coupling a gap in r²SCAN is usually too narrow, so it needn't be nearer the real one than the gap without."], "caution": "Some of these results are doubtful; see the notes after them.", "structure": {"cell": {"a": 7.485, "c": 6.577}, "sites": [["Bi", "2a", 0, 0, 0], ["Ac", "2c", 0, 0.5, 0.25], ["V", "2b", 0, 0, 0.5], ["V", "2d", 0, 0.5, 0.75], ["O", "8i", 0.1729, 0, 0.6705], ["O", "8i", 0.3193, 0, 0.0895]], "relaxed_in": "r²SCAN", "starting_structure": "a guess, made by putting other elements into another crystal's structure, and relaxing or resizing it with learned potentials"}, "values": {"refractive_index_at_long_wavelengths": 2.11, "electronic_permittivity": 4.44, "refractive_index_at_589_nm": 2.17, "refractive_index_at_589_nm_by_polarisation": {"across c": 2.1, "along c": 2.32}, "birefringence_at_long_wavelengths": 0.199, "birefringence_at_589_nm": 0.222, "abbe_number": 24, "onset_of_direct_absorption_at_1_per_μm_eV": 4.8, "onset_above_band_gap_eV": 0.22, "onset_of_direct_absorption_at_10_per_μm_eV": 4.83, "direct_absorption_at_589_nm_per_μm": 0, "efficiency_of_an_ideal_solar_cell_0.5_μm_thick_by_direct_absorption_percent": 0.0}, "ground_state": {"method": "r²SCAN", "program": "dft", "energy_above_hull_meV_per_atom": 20, "magnetic_order": "none"}, "notes_on_the_results": {"notes": ["Every transition is moved up by 1.09 eV, which makes the least direct gap 4.80 eV, as in HSE06. The band gap in HSE06 is 4.57 eV, and without phonons nothing is absorbed between the two.", "The transition across r²SCAN's least direct gap, at a point near k = (0.1, 0, 0.48), is weak: its Kane energy 2|p|²/m is 0.74 eV, as a mean over polarisations (0.99 across c and 0.25 along c). That is summed over the 2 transitions within about 0.03 eV of the lowest. The first transition at that point whose mean Kane energy is 1 eV or more lies 0.43 eV higher. But absorption is strong just above that gap, so the transition across the least direct gap doesn't describe the edge.", "Up to 12 eV, the mean ε₂, smoothed by 0.1 eV, has peaks of 6.3 at 5.5 eV, 7.3 at 7.3 eV and 6.7 at 8.0 eV.", "Spin–orbit coupling, which is left out, narrows the least direct gap by 0.52 eV, and may move the onsets by as much.", "The remaining notes are on the crystal's structure and ground state.", "Without spin–orbit coupling, a wide gap in r²SCAN of an oxide of Bi is typically within about 10% of the measured edge of absorption."]}, "run_times": {"this_property": ["HSE06 single point with band energies (12 atoms, 3×3×3 k-mesh, bands at 7 k-points): 30 s on 16 vCPUs (Intel Xeon).", "r²SCAN single point with independent-particle optics, 2 runs (12 atoms, 5×5×5 k-mesh): 45 s (1 k-point for the optics, 45 empty bands) and 4.2 min (61 empty bands, k·p interpolation between the k-points) on 4 vCPUs (Intel Xeon).", "Together these used 28 vCPU-minutes."]}}